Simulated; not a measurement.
{"formula": "C6H14N4O8S2", "space_group": "Cc", "property": "effective masses", "method": {"name": "r²SCAN+rVV10 without spin–orbit coupling or phonons, as the bare bands' conductivity masses, averaged over each edge's carriers at 300 K", "program": "The DFT code and BoltzTraP2 26.3.1"}, "notes": ["A carrier's mass is the harmonic mean over directions.", "The distance to the next band is the least at one k-point, among the states within 0.1 eV of the edge.", "A density-of-states mass gives the effective density of states at 300 K, and can lie under the conductivity mass where a band isn't parabolic.", "Values are capped at 50 mₑ. A heavier mass is only rough, and the interpolation's noise can make it far too light.", "Coordinates of k are in the reciprocal axes of the conventional cell.", "The remaining notes are on the crystal's structure and ground state.", "In a crystal of molecules, the gap in r²SCAN+rVV10 was typically 35 to 45% narrower than by G₀W₀ in our tests."], "structure": {"cell": {"a": 9.184, "b": 17.846, "c": 7.258, "beta": 104.81}, "sites": [["C", "4a", 0, 0.0293, 0], ["C", "4a", 0.0112, 0.1609, 0.916], ["C", "4a", 0.0783, 0.0918, 0.9582], ["C", "4a", 0.2828, 0.3898, 0.4643], ["C", "4a", 0.3501, 0.4594, 0.5046], ["C", "4a", 0.3618, 0.3295, 0.4177], ["H", "4a", -0.0028, 0.0822, 0.536], ["H", "4a", 0.0734, 0.2073, 0.8765], ["H", "4a", 0.0556, 0.37, 0.3367], ["H", "4a", 0.0894, 0.4319, 0.5188], ["H", "4a", 0.1167, 0.3398, 0.5662], ["H", "4a", 0.152, 0.0517, 0.4758], ["H", "4a", 0.1831, 0.2507, 0.3619], ["H", "4a", 0.2071, 0.3647, 0.9365], ["H", "4a", 0.2547, 0.0424, 0.8709], ["H", "4a", 0.2861, 0.133, 0.9483], ["H", "4a", 0.292, 0.0649, 0.1045], ["H", "4a", 0.285, 0.5054, 0.5391], ["H", "4a", 0.318, 0.2375, 0.2445], ["H", "4a", 0.3489, 0.2167, 0.4778], ["O", "4a", 0.005, 0.2074, 0.3478], ["O", "4a", 0.0357, 0.4828, 0.0905], ["O", "4a", 0.0588, 0.3871, 0.8571], ["O", "4a", 0.2368, 0.2622, 0.7273], ["O", "4a", 0.3162, 0.0622, 0.3516], ["O", "4a", 0.322, 0.3495, 0.989], ["O", "4a", 0.3776, 0.2169, 0.0355], ["O", "4a", 0.4434, 0.142, 0.6143], ["N", "4a", 0.0698, 0.0389, 0.542], ["N", "4a", 0.1268, 0.3817, 0.4721], ["N", "4a", 0.237, 0.0821, 0.9663], ["N", "4a", 0.2973, 0.2553, 0.3721], ["S", "4a", 0.3623, 0.2772, 0.8915], ["S", "4a", 0.4651, 0.0824, 0.4792]], "relaxed_in": "r²SCAN+rVV10", "starting_structure": "a measured one from the Crystallography Open Database"}, "values": {"electron_mass_mₑ": 22, "electron_masses_by_direction_mₑ": {"at 10° from c": 16, "along b": 26, "at 10° from the normal to the bc plane": 28}, "electron_density_of_states_mass_mₑ": 9.8, "effective_density_of_conduction_states_at_300_K_per_cm3": 7.7e+20, "conduction_bottom_at": "zone-boundary point k = (0, 1, 0)", "distance_to_the_next_conduction_band_eV": 0.0, "hole_mass_mₑ": 19, "hole_masses_by_direction_mₑ": {"along c": 6.3, "normal to the bc plane": "over 50", "along b": "over 50"}, "hole_density_of_states_mass_mₑ": 14, "effective_density_of_valence_states_at_300_K_per_cm3": 1.3e+21, "valence_top_at": "zone-boundary point k = (0, 1, 0)", "distance_to_the_next_valence_band_eV": 0.01}, "ground_state": {"method": "r²SCAN+rVV10", "program": "dft", "energy_above_hull_meV_per_atom": 116, "magnetic_order": "none"}, "notes_on_the_results": {"notes": ["Holes, whose edge lies at the zone-boundary point k = (0, 1, 0): 6.35 mₑ along c, 440 normal to the bc plane and 1600 along b, with a harmonic mean of 18.7. Their density-of-states mass, with all bands and valleys, is 13.7 mₑ. At the edge's own wavevector, the next band lies 0.20 eV lower. Among the states within 0.1 eV of the edge, that vertical distance falls to about 0.01 eV."], "on_the_method": {"known_error": "We have no test on crystals of molecules or on bands as narrow as its electrons' and holes', whose masses depend strongly on the functional, and whose real carriers often hop as small polarons."}}, "run_times": {"this_property": ["r²SCAN+rVV10 single point with band energies, 5 runs (68 atoms, 20 k-points): from 15 s (bands at 1 k-point) to 5.3 min (bands at 320 k-points) on 16 vCPUs, summing to 10 min.", "BoltzTraP2, band interpolation and Boltzmann transport (68 atoms, 5 bands, 93 irreducible k-points): 3 s on 4 vCPUs (Intel Xeon).", "Together these used 2.8 vCPU-hours."]}}